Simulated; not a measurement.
{"formula": "VMn4Co10Ge5", "space_group": "R-3m", "property": "electric field gradients and quadrupole couplings", "method": {"name": "r²SCAN", "program": "dft", "known_error": "In our tests on 74 crystals, none a known magnet or with a U, 83 quadrupole couplings lay typically 10% from the measured ones, but small ones can be far off, and in four salts with nearly degenerate d orbitals Fe's Mössbauer splittings were mostly 1.6 to 3 times too large."}, "notes": ["The gradients are those of the magnetic state, whose order, uneven filling of the orbitals or slight distortion can give a site a gradient or an asymmetry that the structure's symmetry forbids.", "The remaining notes are on the crystal's structure and ground state.", "r²SCAN can give a metal moments that are too large, or that the real one lacks, and can choose the wrong order."], "caution": "Some of these results are doubtful; see the notes after them.", "values": {"sites": null}, "structure": {"cell": {"a": 4.031, "c": 49.3}, "sites": [["V", "3a", 0, 0, 0], ["Mn", "6c", 0, 0, 0.1999], ["Mn", "6c", 0, 0, 0.4002], ["Co", "6c", 0, 0, 0.0491], ["Co", "6c", 0, 0, 0.15], ["Co", "6c", 0, 0, 0.2501], ["Co", "6c", 0, 0, 0.3492], ["Co", "6c", 0, 0, 0.4499], ["Ge", "3b", 0, 0, 0.5], ["Ge", "6c", 0, 0, 0.1004], ["Ge", "6c", 0, 0, 0.2993]], "relaxed_in": "r²SCAN", "starting_structure": "a guess, made by putting other elements into another crystal's structure, and relaxing or resizing it with learned potentials"}, "ground_state": {"method": "r²SCAN", "program": "dft", "energy_above_hull_meV_per_atom": 0, "magnetic_order": "ferromagnetic"}, "notes_on_the_results": {"notes": ["The gradients are for atoms at rest. Vzz is the tensor's principal value of largest size, in 10²¹ V/m², and η its asymmetry. C_Q is the size of eQVzz/h, for ⁵¹V, which has spin 7/2 and Q = −52 mb (Stone, IAEA, INDC(NDS)-0833, 2021). A site's number counts its element's sites in the structure's order. None is given as a value, since a gradient at V didn't settle.", "The gradient at V didn't settle, since its Vzz of about −0.12 changes by 0.04 on a coarser mesh of k-points.", "Vzz at other sites: Mn1 −0.06, Mn2 +0.38, Co1 +1.83, Co2 −0.09, Co3 +0.01, Co4 −1.45, Co5 +0.24, Ge1 −0.11, Ge2 +0.52, Ge3 −0.39.", "At another element's site that isn't called unsure, a coarser mesh of k-points may change the gradient by up to a quarter, or by 0.04 × 10²¹ V/m² where it is small."]}, "run_times": {"this_property": ["r²SCAN single point with electric field gradients, 2 runs (20 atoms, spin-polarised): 90 s (400 k-points) and 2.4 min (1,024 k-points) on 16 vCPUs."]}}